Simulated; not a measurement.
{"material": "amorphous TbYO₃ on GaN", "family": "amorphous insulators on GaN and silicon carbide", "design": {"channel": "GaN", "host": "Tb", "guest": "Y", "share": 0.5, "nitrogen": 0}, "what": "one cell of amorphous TbYO₃", "formula": "Tb19Y19O57", "method": "Quenched from the melt with the learned potential PET-MAD, which also gave the vibrations, and relaxed with its cell in r²SCAN (our DFT code). The gap with vibrations is from one snapshot, so its difference from the gap at rest is noisy. A gap is at Γ. It passes over one filled level for every 20 anions, and up to as many empty ones that are spread over fewer than ten atoms. The optical permittivity is from r²SCAN in VASP.", "check_against_measurements": {"summary": "Barriers for holes were compared with 18 photoemission values from three groups, mostly of simple oxides on GaN. A change of insulator within one group's values was 0.63 eV off, against 1.03 eV for predicting no change, but among the metal oxides alone it was hardly better than predicting no change. Barriers for electrons failed the same check (1.6 eV off, no better than no change), and oxynitrides, the interface's own dipole and the other properties are unchecked.", "properties": {"barrier for holes": {"bar": "missed, with an error in a change of 0.63 eV, where 0.5 was allowed and predicting no change gives 1.03", "least_change_taken_as_resolved": "0.65 eV"}}, "failed": {"barrier for electrons": "an error in a change of 1.63 eV, against a bar of 0.50 and 1.60 for predicting no change"}}, "known_limit": "Against 12 measured cases on GaN and SiC, ten of this method's conduction edges were within about 0.8 eV, as often high as low. MgO's was about 3 eV too low, and that of an oxide of Al and Ti 1.5 eV too high. So a change in the barrier for electrons between insulators was no better than predicting none. Where our DFT code holds a lanthanide's 4f shell in the core, it uses pslibrary's PAW files with an added f projector. That projector was set by agreement with VASP, so a repeat in VASP isn't wholly independent.", "caveats": ["The learned potential treated Tb as Y. DFT has Tb with its 4f shell in the core, so the edges leave out any 4f levels.", "By our own rule, a cell is partly crystallised if its cations' strongest Bragg peak is over half a perfect crystal's. Glassy ones have 0.15 to 0.4 of it, and some lie between.", "The hybrid's gaps of these glasses can miss those of real films by about 2 eV either way. Silica's is 9.9 eV against a measured 8.9 (Afanas'ev and Stesmans, 2000), and MgO's barriers on GaN are 2.3 eV for holes and 0.1 for electrons, against a measured 1.2 and 2.8 (Supardan and colleagues, 2019)."], "quench_ps": 13.8, "partly_crystallised": false, "density_g_cm3": 6.427, "optical_permittivity_zz": 3.873, "gap_ev": {"r2scan": 3.996, "hse06": 4.977, "dielectric_dependent_pbe0": 5.783, "dielectric_dependent_pbe0_with_vibrations": 5.579}, "cations": {"Tb": {"anions_around": 6.105, "median_bond_angstrom": 2.287}, "Y": {"anions_around": 6.105, "median_bond_angstrom": 2.278}}, "largest_force_left_ev_angstrom": 0.049, "structure_from_learned_potential": {"lattice_angstrom": [[11.363, 0.0, 0.0], [0.0, 11.363, 0.0], [0.0, 0.0, 11.363]], "sites_fractional": [["Y", 0.5622, 0.384, 0.5211], ["Tb", 0.1079, 0.6532, 0.2691], ["O", 0.8581, 0.9244, 0.7695], ["Tb", 0.3398, 0.8895, 0.7719], ["O", 0.2165, 0.314, 0.7854], ["O", 0.0081, 0.2002, 0.23], ["O", 0.5282, 0.2239, 0.0536], ["Tb", 0.6198, 0.3586, 0.9281], ["O", 0.3592, 0.1008, 0.8013], ["Y", 0.8591, 0.8666, 0.1318], ["O", 0.7094, 0.235, 0.2569], ["O", 0.4434, 0.4223, 0.8758], ["Tb", 0.155, 0.0388, 0.19], ["O", 0.359, 0.4245, 0.1919], ["O", 0.5702, 0.8006, 0.55], ["O", 0.5616, 0.034, 0.3126], ["O", 0.8107, 0.1678, 0.0286], ["O", 0.9253, 0.3737, 0.4556], ["O", 0.0514, 0.8692, 0.3197], ["Y", 0.6381, 0.863, 0.3844], ["Tb", 0.3033, 0.4071, 0.3818], ["O", 0.4165, 0.7532, 0.8658], ["Y", 0.077, 0.4449, 0.8568], ["O", 0.163, 0.5618, 0.7016], ["Y", 0.8638, 0.3043, 0.1625], ["O", 0.6822, 0.694, 0.8056], ["Y", 0.6256, 0.6297, 0.208], ["O", 0.5764, 0.4811, 0.0843], ["O", 0.3007, 0.8107, 0.6038], ["Y", 0.6524, 0.0851, 0.14], ["Tb", 0.7146, 0.829, 0.6735], ["Y", 0.1953, 0.8971, 0.4664], ["Y", 0.5339, 0.1263, 0.6823], ["Y", 0.0535, 0.7297, 0.7218], ["O", 0.155, 0.853, 0.8239], ["O", 0.6747, 0.2221, 0.7902], ["O", 0.7772, 0.4595, 0.9116], ["Tb", 0.3554, 0.8022, 0.2056], ["O", 0.6969, 0.9449, 0.0175], ["O", 0.1899, 0.1775, 0.0402], ["O", 0.9891, 0.715, 0.1198], ["Tb", 0.8032, 0.56, 0.7464], ["Tb", 0.0554, 0.4844, 0.5476], ["Y", 0.1295, 0.8046, 0.007], ["O", 0.9998, 0.353, 0.0214], ["O", 0.7248, 0.4542, 0.5993], ["O", 0.2345, 0.2152, 0.3055], ["Tb", 0.5924, 0.7851, 0.9432], ["O", 0.0427, 0.8568, 0.5766], ["O", 0.134, 0.4604, 0.3033], ["O", 0.2553, 0.9181, 0.0838], ["O", 0.2383, 0.6729, 0.1152], ["O", 0.2614, 0.7213, 0.3693], ["Y", 0.0593, 0.2285, 0.4175], ["Y", 0.8242, 0.2852, 0.6487], ["Y", 0.9148, 0.7986, 0.4427], ["O", 0.7628, 0.7166, 0.3396], ["O", 0.2924, 0.9667, 0.3125], ["O", 0.1861, 0.3413, 0.5288], ["O", 0.3919, 0.0656, 0.5572], ["O", 0.7848, 0.9359, 0.5114], ["Tb", 0.5426, 0.3498, 0.2172], ["Y", 0.8095, 0.5212, 0.3985], ["Tb", 0.756, 0.0546, 0.8643], ["Tb", 0.3822, 0.5489, 0.0349], ["Y", 0.3988, 0.1108, 0.3761], ["O", 0.832, 0.4899, 0.2058], ["O", 0.741, 0.7143, 0.0732], ["O", 0.4321, 0.2996, 0.6505], ["O", 0.9874, 0.6199, 0.4233], ["O", 0.6021, 0.9646, 0.7746], ["O", 0.4898, 0.7106, 0.0937], ["O", 0.0093, 0.9717, 0.0525], ["O", 0.4022, 0.5124, 0.5331], ["Tb", 0.7537, 0.113, 0.4082], ["Tb", 0.3352, 0.2447, 0.9295], ["Tb", 0.9653, 0.0204, 0.6426], ["Y", 0.166, 0.3461, 0.1466], ["O", 0.5049, 0.743, 0.3235], ["O", 0.902, 0.1543, 0.5211], ["O", 0.4596, 0.2942, 0.3829], ["O", 0.7789, 0.9758, 0.2627], ["O", 0.1329, 0.0837, 0.5414], ["O", 0.953, 0.4224, 0.7029], ["Tb", 0.0024, 0.1536, 0.9675], ["Tb", 0.8691, 0.5804, 0.0367], ["O", 0.8714, 0.695, 0.6263], ["Tb", 0.3363, 0.4576, 0.7149], ["O", 0.6557, 0.2072, 0.5444], ["Y", 0.4164, 0.7024, 0.496], ["Y", 0.2616, 0.1873, 0.6432], ["O", 0.9332, 0.1561, 0.7864], ["O", 0.2279, 0.4377, 0.9856], ["O", 0.9814, 0.6216, 0.8734], ["O", 0.6199, 0.4819, 0.3513]]}, "structure_after_r2scan": {"lattice_angstrom": [[11.372, 0.213, -0.055], [0.213, 11.149, 0.411], [-0.055, 0.411, 11.473]], "sites_fractional": [["Y", 0.5638, 0.3777, 0.5171], ["Tb", 0.0957, 0.6527, 0.2609], ["O", 0.8795, 0.9122, 0.7671], ["Tb", 0.3379, 0.8858, 0.7578], ["O", 0.2231, 0.3116, 0.7805], ["O", 0.9601, 0.1774, 0.2771], ["O", 0.5111, 0.2255, 0.0561], ["Tb", 0.6249, 0.346, 0.9323], ["O", 0.3644, 0.0882, 0.8031], ["Y", 0.8483, 0.8608, 0.1399], ["O", 0.7004, 0.2355, 0.2549], ["O", 0.4525, 0.4254, 0.8712], ["Tb", 0.1402, 0.0369, 0.1985], ["O", 0.3526, 0.4423, 0.1913], ["O", 0.5777, 0.7963, 0.5506], ["O", 0.533, 0.0338, 0.2911], ["O", 0.7978, 0.1881, 0.0273], ["O", 0.9251, 0.371, 0.4715], ["O", 0.0487, 0.859, 0.3129], ["Y", 0.6319, 0.8735, 0.3783], ["Tb", 0.3028, 0.4538, 0.38], ["O", 0.4122, 0.7403, 0.8653], ["Y", 0.0831, 0.4458, 0.8578], ["O", 0.1566, 0.5665, 0.7052], ["Y", 0.8544, 0.3085, 0.1682], ["O", 0.6911, 0.695, 0.8119], ["Y", 0.6241, 0.6311, 0.2055], ["O", 0.5748, 0.483, 0.0822], ["O", 0.3039, 0.8021, 0.5964], ["Y", 0.6458, 0.0892, 0.1421], ["Tb", 0.7237, 0.8333, 0.6706], ["Y", 0.1874, 0.8849, 0.4647], ["Y", 0.5513, 0.1223, 0.6814], ["Y", 0.0365, 0.7327, 0.7268], ["O", 0.1465, 0.8734, 0.8066], ["O", 0.6838, 0.2152, 0.7905], ["O", 0.7776, 0.4529, 0.9181], ["Tb", 0.3485, 0.796, 0.2031], ["O", 0.6978, 0.9503, 0.0235], ["O", 0.1805, 0.1835, 0.0417], ["O", 0.9843, 0.7188, 0.1053], ["Tb", 0.7964, 0.5477, 0.7444], ["Tb", 0.0534, 0.4859, 0.5583], ["Y", 0.121, 0.8227, 0.0003], ["O", 0.0005, 0.3668, 0.0385], ["O", 0.7232, 0.4549, 0.5935], ["O", 0.2139, 0.1994, 0.289], ["Tb", 0.595, 0.7941, 0.9377], ["O", 0.035, 0.8594, 0.5705], ["O", 0.1239, 0.4529, 0.296], ["O", 0.2412, 0.9263, 0.0851], ["O", 0.2306, 0.6792, 0.1052], ["O", 0.2652, 0.6776, 0.3651], ["Y", 0.0684, 0.234, 0.422], ["Y", 0.8335, 0.2773, 0.6446], ["Y", 0.9088, 0.8008, 0.4424], ["O", 0.7631, 0.7243, 0.3281], ["O", 0.2866, 0.954, 0.3175], ["O", 0.1958, 0.3516, 0.5238], ["O", 0.4154, 0.0655, 0.5616], ["O", 0.7735, 0.9346, 0.4993], ["Tb", 0.5308, 0.3491, 0.2203], ["Y", 0.8072, 0.5212, 0.3995], ["Tb", 0.7748, 0.0462, 0.8697], ["Tb", 0.388, 0.5635, 0.0156], ["Y", 0.3831, 0.109, 0.3767], ["O", 0.8265, 0.4946, 0.2106], ["O", 0.7358, 0.717, 0.0691], ["O", 0.4447, 0.2964, 0.6591], ["O", 0.9814, 0.6179, 0.4207], ["O", 0.6209, 0.9564, 0.7844], ["O", 0.4863, 0.7208, 0.0912], ["O", 0.9907, 0.9822, 0.0504], ["O", 0.4132, 0.5153, 0.5397], ["Tb", 0.7919, 0.1157, 0.4043], ["Tb", 0.3365, 0.2321, 0.9317], ["Tb", 0.0145, 0.0195, 0.6765], ["Y", 0.1801, 0.3562, 0.1436], ["O", 0.5062, 0.7449, 0.3223], ["O", 0.9275, 0.141, 0.5417], ["O", 0.4378, 0.3002, 0.3896], ["O", 0.7723, 0.9777, 0.2645], ["O", 0.1648, 0.0768, 0.5394], ["O", 0.9539, 0.4155, 0.7118], ["Tb", 0.9929, 0.1724, 0.9739], ["Tb", 0.8653, 0.5795, 0.0303], ["O", 0.8731, 0.69, 0.6241], ["Tb", 0.3421, 0.4611, 0.7173], ["O", 0.675, 0.2033, 0.5408], ["Y", 0.4287, 0.7033, 0.4946], ["Y", 0.2826, 0.1923, 0.6406], ["O", 0.9408, 0.1537, 0.7965], ["O", 0.2391, 0.4378, 0.9734], ["O", 0.976, 0.6152, 0.8707], ["O", 0.6148, 0.478, 0.3482]]}, "run_times": ["r²SCAN and HSE06 on the channel's crystal in our DFT code (4 atoms): 11 s on 16 vCPUs (Intel Xeon).", "melt, quench and vibrations of the glass with PET-MAD, 6 runs (95 atoms): 1,433 to 2,100 s each on 4 vCPUs (AMD EPYC).", "r²SCAN relaxation of the glass in our DFT code, 6 runs (95 atoms): 122 to 414 s each on 16 vCPUs (AMD EPYC, Intel Xeon).", "levels of the glass in our DFT code, once with HSE06 and twice with dielectric-dependent PBE0, 6 runs (95 atoms): 198 to 350 s each on 16 vCPUs (AMD EPYC, Intel Xeon).", "melt and quench of the insulator on the channel with PET-MAD, 10 runs (277 atoms): 621 to 1,674 s each on 16 vCPUs (AMD EPYC, Intel Xeon).", "r²SCAN relaxation of the stack in our DFT code, 10 runs (367 atoms): 305 to 1,172 s each on 16 vCPUs (AMD EPYC, Intel Xeon)."]}